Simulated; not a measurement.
{"formula": "Zr3Ir2CuZn2Al", "space_group": "Amm2", "property": "Mössbauer parameters", "of": {"nucleus": "193Ir"}, "method": {"name": "r²SCAN", "program": "dft", "known_error": "These runs use's own PAW data, which differ from the ground state's."}, "notes": ["Spin–orbit coupling is left out, which can move the gradients at and beside Ir. In our tests it moved some heavy elements' by next to nothing, and Bi's in Bi₂Se₃ by over half."], "values": {"sites": {"Ir": {"isomer_shift_mm_per_s": 1.95, "quadrupole_splitting_mm_per_s": 5.87, "Vzz_1e21_V_per_m2": 38.0, "asymmetry": 0.13, "Vzz_axis": "along a"}}}, "structure": {"cell": {"a": 3.371, "b": 12.495, "c": 7.178}, "sites": [["Zr", "2a", 0, 0, 0], ["Zr", "4d", 0, 0.2055, 0.4], ["Ir", "4e", 0.5, 0.1635, 0.1047], ["Cu", "2a", 0, 0, 0.5996], ["Zn", "4e", 0.5, 0.1286, 0.7267], ["Al", "2b", 0.5, 0, 0.3477]], "relaxed_in": "r²SCAN", "starting_structure": "a calculated one from the Open Quantum Materials Database"}, "ground_state": {"method": "r²SCAN", "program": "dft", "energy_above_hull_meV_per_atom": 17, "magnetic_order": "none"}, "notes_on_the_results": {"notes": ["The parameters are for atoms at rest. Velocities are for the γ ray of 73 keV. The splitting has the sign of eQVzz, for the ground level's tabulated quadrupole moment Q of +751 mb (Stone, IAEA, INDC(NDS)-0833, 2021).", "By Löwdin's projections in the DFT code, Ir's d orbitals hold 8.08 electrons, and dxy + dx²−y² − (dxz + dyz)/2 − dz² is +0.05, with z along the axis of Vzz. These counts move charge from anions to cations, so they compare only between sites with like neighbours, and to about 0.03 electron. A positive imbalance makes Vzz more positive, but uneven p orbitals, which aren't counted, often outweigh it.", "The isomer shift is against Ir metal, from the density at the nucleus by a straight line that is fitted to the measured shifts of 7 sites. So few sites make the known error itself unsure, and five of them are complex ions, which we calculated in salts of our own choice."]}, "run_times": {"this_property": ["r²SCAN single point with electric field gradients (9 atoms, 2,688 k-points): 2.3 min on 4 vCPUs (Intel Xeon).", "r²SCAN single point with electric field gradients on a coarser k-mesh as a check (9 atoms, 1,344 k-points): 2.2 min on 4 vCPUs (Intel Xeon).", "r²SCAN single point (9 atoms, 600 k-points): 59 s on 4 vCPUs (AMD EPYC).", "Together these used 22 vCPU-minutes."]}}